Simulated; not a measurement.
{"formula": "Fe2F5·2H2O", "space_group": "C2/c", "property": "phonon spectrum", "method": {"name": "harmonic phonons by finite displacements in r²SCAN+U", "program": "The DFT code for the forces and phonopy 4.13 for the interpolation, with our own scripts for the force constants and sums", "known_error": "In our tests of r²SCAN on magnetic insulators, mostly with a U, the highest optical frequency at Γ, without any longitudinal shift, was typically 1% from the measured one and at worst 35% (17 crystals), and the entropy, which lacks the spins' part, up to 22% too low (4)."}, "notes": ["The force constants are from frozen waves at 6 distinct wavevectors, on a superlattice that is at least 13 Å across.", "The LO–TO splitting is from Born charges and ε∞ found by perturbation theory with PBEsol+U, on the crystal as relaxed in PBEsol+U, with a U of 3.5 eV on Fe, so the longitudinal modes and the highest frequency are less sure than the rest.", "The optical frequencies at Γ are without the shift of the longitudinal modes.", "The sums over the modes are given whether or not the crystal survives to each temperature, and leave out anharmonicity, thermal expansion and the spins' part.", "An instability between the calculated wavevectors could be missed, as could a weak one to a uniform strain.", "The Debye temperature is that of a Debye spectrum with the same mean frequency, and can lie far from the usual one, which rests on the sound waves.", "The dispersion's lines are in the reciprocal axes of the conventional cell, and run from Γ up to the wave that doubles the primitive cell. A point with * is interpolated, which is least sure for the lowest branches, and can make a real mode imaginary. At ζ = 0 the longitudinal modes have their shift for that direction.", "Wavevectors q are in the reciprocal axes of the conventional cell.", "The remaining notes are on the crystal's structure and ground state.", "In our tests on five chlorides and bromides, the gap in r²SCAN with a U was up to 1.5 eV too narrow. We have tested no fluoride, whose gap may be several eV too narrow.", "r²SCAN+U can choose the wrong magnetic order, or give one to a crystal that really has none.", "With a U, an order of the d orbitals can distort a crystal far more than it really does."], "caution": "Some of these results are doubtful; see the notes after them.", "structure": {"cell": {"a": 13.242, "b": 6.562, "c": 7.48, "beta": 123.98}, "sites": [["Fe", "4a", 0, 0, 0], ["Fe", "4c", 0.25, 0.25, 0], ["O", "8f", 0.1875, 0.4478, 0.438], ["H", "8f", 0.1608, 0.3716, 0.3077], ["H", "8f", 0.1654, 0.3664, 0.5198], ["F", "4e", 0, 0.0842, 0.25], ["F", "8f", 0.124, 0.2021, 0.669], ["F", "8f", 0.1256, 0.1996, 0.0774]], "relaxed_in": "r²SCAN+U (U = 2.5 eV on Fe)", "starting_structure": "a measured one from the Crystallography Open Database"}, "values": {"has_imaginary_modes": false, "highest_frequency_cm-1": 3702, "optical_frequencies_at_gamma_cm-1": [82, 86, 99, 101, 102, 107, 116, 121, 139, 140, 145, 147, 153, 157, 161, 164, 173, 176, 181, 183, 186, 189, 194, 203, 219, 225, 240, 244, 245, 267, 287, 288, 307, 311, 331, 331, 331, 338, 354, 360, 361, 385, 385, 396, 419, 430, 452, 462, 468, 471, 472, 476, 497, 516, 570, 588, 603, 604, 612, 618, 674, 680, 692, 1655, 1661, 1693, 1694, 3595, 3598, 3601, 3610, 3659, 3664, 3666, 3666], "highest_longitudinal_frequency_at_gamma_cm-1": 3702, "frequencies_at_zone_boundary_cm-1": {"q = (1, 0, 0)": [43, 73, 74, 79, 90, 93, 110, 112, 115, 119, 126, 128, 130, 134, 139, 146, 147, 161, 165, 178, 180, 186, 195, 203, 205, 218, 221, 231, 233, 241, 259, 262, 272, 276, 280, 282, 288, 292, 298, 328, 350, 356, 370, 382, 388, 390, 402, 406, 416, 425, 435, 438, 493, 500, 520, 536, 564, 577, 584, 607, 612, 622, 645, 659, 677, 698, 1653, 1663, 1690, 1701, 3596, 3598, 3602, 3615, 3661, 3663, 3663, 3673], "q = (1/2, 1/2, 0)": [47, 65, 72, 87, 89, 90, 92, 94, 111, 114, 114, 117, 134, 136, 141, 155, 161, 177, 178, 178, 182, 190, 190, 203, 208, 212, 215, 215, 236, 240, 250, 253, 260, 276, 282, 284, 300, 306, 324, 326, 342, 369, 375, 395, 400, 411, 419, 420, 431, 435, 445, 457, 470, 487, 494, 522, 560, 568, 569, 574, 609, 612, 643, 655, 688, 690, 1654, 1665, 1693, 1698, 3596, 3597, 3605, 3620, 3661, 3663, 3666, 3668], "q = (1/2, 1/2, 1/2)": [60, 64, 72, 72, 87, 92, 94, 104, 114, 118, 125, 127, 138, 143, 147, 150, 156, 160, 175, 178, 179, 187, 199, 203, 205, 208, 226, 236, 237, 248, 256, 267, 268, 280, 281, 284, 298, 310, 321, 323, 331, 350, 368, 384, 398, 407, 410, 424, 425, 441, 448, 456, 478, 491, 494, 519, 561, 572, 572, 583, 623, 634, 644, 661, 670, 677, 1670, 1674, 1678, 1682, 3598, 3600, 3603, 3604, 3662, 3667, 3668, 3680], "q = (1, 0, 1/2)": [67, 67, 73, 73, 80, 80, 104, 104, 123, 123, 126, 126, 138, 138, 143, 143, 159, 159, 170, 170, 177, 177, 200, 200, 208, 208, 227, 227, 253, 253, 254, 254, 284, 284, 286, 286, 295, 295, 322, 322, 355, 355, 374, 374, 377, 377, 400, 400, 439, 439, 446, 446, 475, 475, 510, 510, 583, 583, 600, 600, 642, 642, 651, 651, 668, 668, 1672, 1672, 1679, 1679, 3598, 3598, 3605, 3605, 3664, 3664, 3676, 3676], "q = (0, 0, 1/2)": [69, 69, 72, 72, 83, 83, 104, 104, 123, 123, 123, 123, 140, 140, 145, 145, 158, 158, 166, 166, 176, 176, 203, 203, 205, 205, 227, 227, 247, 247, 252, 252, 280, 280, 286, 286, 297, 297, 336, 336, 353, 353, 370, 370, 376, 376, 404, 404, 434, 434, 446, 446, 478, 478, 503, 503, 574, 574, 599, 599, 644, 644, 655, 655, 664, 664, 1672, 1672, 1679, 1679, 3596, 3596, 3604, 3604, 3662, 3662, 3678, 3678]}, "dispersion_cm-1": {"(ζ, 0, 0)": {"ζ = 0": [0, 0, 0, 82, 86, 101, 102, 102, 108, 116, 121, 139, 140, 145, 147, 153, 157, 164, 169, 173, 176, 183, 183, 189, 194, 197, 203, 219, 225, 240, 244, 248, 267, 287, 288, 311, 312, 331, 331, 331, 338, 354, 360, 380, 385, 385, 396, 430, 435, 452, 462, 468, 471, 477, 497, 516, 570, 586, 595, 603, 604, 612, 619, 674, 680, 692, 1655, 1661, 1694, 1695, 3598, 3601, 3601, 3610, 3659, 3665, 3666, 3666], "ζ = 1/2*": [46, 47, 73, 74, 80, 98, 108, 110, 111, 114, 125, 133, 133, 137, 139, 151, 154, 165, 167, 175, 179, 186, 188, 197, 197, 202, 222, 225, 229, 236, 240, 252, 270, 287, 288, 298, 299, 312, 313, 343, 344, 345, 371, 382, 389, 391, 394, 413, 424, 429, 456, 462, 471, 495, 504, 520, 573, 579, 593, 605, 614, 615, 631, 666, 678, 695, 1654, 1663, 1691, 1699, 3597, 3599, 3602, 3613, 3660, 3664, 3664, 3670], "ζ = 1": [43, 73, 74, 79, 90, 93, 110, 112, 115, 119, 126, 128, 130, 134, 139, 146, 147, 161, 165, 178, 180, 186, 195, 203, 205, 218, 221, 231, 233, 241, 259, 262, 272, 276, 280, 282, 288, 292, 298, 328, 350, 356, 370, 382, 388, 390, 402, 406, 416, 425, 435, 438, 493, 500, 520, 536, 564, 577, 584, 607, 612, 622, 645, 659, 677, 698, 1653, 1663, 1690, 1701, 3596, 3598, 3602, 3615, 3661, 3663, 3663, 3673]}, "(0, ζ, 0)": {"ζ = 0": [0, 0, 0, 83, 86, 99, 101, 102, 107, 116, 122, 139, 140, 145, 153, 157, 161, 164, 168, 173, 176, 181, 186, 189, 192, 194, 203, 219, 225, 239, 244, 245, 268, 287, 288, 307, 311, 331, 331, 331, 338, 356, 360, 361, 385, 385, 403, 419, 430, 460, 462, 471, 472, 476, 497, 516, 553, 570, 588, 603, 604, 612, 618, 674, 680, 692, 1655, 1669, 1693, 1694, 3595, 3598, 3610, 3627, 3659, 3664, 3666, 3669], "ζ = 1/2*": [60, 66, 69, 81, 85, 93, 94, 94, 106, 112, 115, 122, 126, 137, 143, 163, 170, 170, 175, 177, 179, 190, 198, 204, 206, 210, 211, 219, 219, 245, 249, 250, 260, 276, 286, 291, 300, 309, 315, 329, 336, 369, 377, 385, 400, 405, 405, 419, 423, 432, 463, 470, 477, 494, 502, 515, 556, 564, 568, 578, 606, 615, 630, 663, 687, 691, 1654, 1666, 1692, 1699, 3595, 3598, 3605, 3622, 3661, 3663, 3666, 3668], "ζ = 1": [43, 73, 74, 79, 90, 93, 110, 112, 115, 119, 126, 128, 130, 134, 139, 146, 147, 161, 165, 178, 180, 186, 195, 203, 205, 218, 221, 231, 233, 241, 259, 262, 272, 276, 280, 282, 288, 292, 298, 328, 350, 356, 370, 382, 388, 390, 402, 406, 416, 425, 435, 438, 493, 500, 520, 536, 564, 577, 584, 607, 612, 622, 645, 659, 677, 698, 1653, 1663, 1690, 1701, 3596, 3598, 3602, 3615, 3661, 3663, 3663, 3673]}, "(0, 0, ζ)": {"ζ = 0": [0, 0, 0, 82, 86, 99, 101, 102, 107, 117, 121, 139, 140, 145, 147, 153, 157, 164, 164, 173, 176, 181, 183, 189, 194, 196, 203, 219, 225, 244, 244, 261, 267, 287, 288, 307, 311, 331, 331, 338, 342, 354, 360, 372, 385, 385, 396, 429, 430, 452, 462, 468, 472, 477, 488, 516, 544, 570, 600, 603, 604, 612, 635, 674, 680, 692, 1655, 1661, 1694, 1694, 3595, 3598, 3601, 3610, 3659, 3666, 3666, 3692], "ζ = 1/4*": [39, 41, 79, 79, 84, 94, 97, 98, 108, 116, 125, 130, 135, 144, 145, 150, 158, 159, 169, 171, 176, 181, 195, 195, 197, 207, 215, 223, 226, 243, 251, 263, 269, 282, 285, 297, 301, 329, 335, 339, 343, 344, 366, 371, 386, 387, 388, 420, 433, 433, 457, 463, 475, 479, 487, 514, 558, 574, 599, 600, 617, 629, 643, 669, 671, 684, 1659, 1666, 1686, 1691, 3595, 3599, 3600, 3608, 3660, 3664, 3670, 3688], "ζ = 1/2": [69, 69, 72, 72, 83, 83, 104, 104, 123, 123, 123, 123, 140, 140, 145, 145, 158, 158, 166, 166, 176, 176, 203, 203, 205, 205, 227, 227, 247, 247, 252, 252, 280, 280, 286, 286, 297, 297, 336, 336, 353, 353, 370, 370, 376, 376, 404, 404, 434, 434, 446, 446, 478, 478, 503, 503, 574, 574, 599, 599, 644, 644, 655, 655, 664, 664, 1672, 1672, 1679, 1679, 3596, 3596, 3604, 3604, 3662, 3662, 3678, 3678]}}, "density_of_states": {"bin_width_cm-1": 200, "percent_of_modes": [30, 28, 18, 8, 0, 0, 0, 0, 5, 0, 0, 0, 0, 0, 0, 0, 0, 2, 8]}, "mean_frequency_cm-1": 720, "mean_frequency_by_element_cm-1": {"Fe": 244, "O": 389, "H": 1677, "F": 278}, "debye_temperature_of_the_mean_frequency_K": 1381, "widest_gap_cm-1": 1894, "branch_groups": [{"branches": 66, "range_cm-1": [0, 698], "kinetic_energy_percent": {"F": 45, "H": 19, "Fe": 18, "O": 17}}, {"branches": 4, "range_cm-1": [1653, 1701], "kinetic_energy_percent": {"H": 93}}, {"branches": 4, "range_cm-1": [3595, 3627], "kinetic_energy_percent": {"H": 96}}, {"branches": 4, "range_cm-1": [3659, 3702], "kinetic_energy_percent": {"H": 93}}], "zero_point_energy_meV_per_atom": 133.9, "vibrational_free_energy_meV_per_atom": {"50 K": 134, "100 K": 132, "200 K": 123, "298 K": 106, "600 K": 24, "1000 K": -134}, "vibrational_entropy_J_per_K_mol_atoms": {"50 K": 1.4, "100 K": 5.2, "200 K": 12.9, "298 K": 19.1, "600 K": 32.4, "1000 K": 43.1}, "isochoric_heat_capacity_J_per_K_mol_atoms": {"50 K": 3.2, "100 K": 8.0, "200 K": 14.1, "298 K": 17.1, "600 K": 20.3, "1000 K": 21.8}, "isochoric_specific_heat_at_298_K_J_per_g_K": 0.917, "mean_on_site_force_constant_N_per_m": {"Fe": 260, "O": 603, "H": 282, "F": 111}, "rms_displacement_along_one_axis_at_298_K_Å": {"Fe": 0.09, "O": 0.155, "H": 0.197, "F": 0.126}, "rms_displacement_along_one_axis_at_0_K_Å": {"Fe": 0.043, "O": 0.079, "H": 0.153, "F": 0.068}, "rms_displacement_by_axis_at_298_K_Å": {"Fe": {"a": 0.086, "b": 0.099, "c": 0.083}, "O": {"a": 0.185, "b": 0.115, "c": 0.131}, "H": {"a": 0.22, "b": 0.179, "c": 0.169}, "F": {"a": 0.123, "b": 0.135, "c": 0.113}}}, "ground_state": {"method": "r²SCAN+U", "program": "dft", "energy_above_hull_meV_per_atom": 1, "magnetic_order": "antiferromagnetic", "kind_of_order_is_decided_in_this_method": false}, "notes_on_the_results": {"notes": ["The zone's boundary is listed only where a wave doubles the cell. The softest mode there has 54% of its kinetic energy on F, 29% on Fe and 14% on O.", "The forces are those of its calculated antiferromagnetic order at 0 K.", "Its d or f orbitals are ordered, and how its modes split depends on which of their states the search found.", "The remaining notes are on the crystal's structure and ground state.", "The crystal's structure is within 0.1 Å of space group Imma.", "The crystal's relaxation began in space group Imma with 26 atoms in the primitive cell, and didn't keep that symmetry.", "The magnetic order is undecided, since the lowest states are too close to rank with confidence."]}, "run_times": {"this_property": ["r²SCAN+U single point, 191 runs (spin-polarised): from 63 s (26 atoms, 240 k-points) to 7.6 min (52 atoms, 120 k-points) on 16 vCPUs, summing to 11 h.", "PBEsol+U single point, 2 runs (26 atoms, 36 k-points, spin-polarised): 22 to 28 s each on 4 vCPUs (AMD EPYC).", "PBEsol+U single point, 2 runs (26 atoms, spin-polarised): 28 s (144 k-points) and 34 s (192 k-points) on 16 vCPUs (AMD EPYC).", "PBEsol+U search for the lowest filling of the orbitals (26 atoms, 16 k-points, spin-polarised, light settings): 22 s on 4 vCPUs (AMD EPYC).", "PBEsol+U relaxation (26 atoms, 72 k-points, spin-polarised, 6 steps): 26 s on 16 vCPUs (AMD EPYC).", "PBEsol+U single point with band energies, 2 runs (26 atoms, 144 k-points, spin-polarised): 37 s (bands at 93 k-points) and 54 s (bands at 276 k-points) on 16 vCPUs (AMD EPYC).", "PBEsol+U DFPT permittivity and Born charges with their ground state (26 atoms, 120 k-points, further k-points of its own for the field's response, spin-polarised): 5.4 min on 16 vCPUs (AMD EPYC).", "phonopy, phonon spectrum and thermal properties from given force constants (26 atoms): 15 s on 4 vCPUs (AMD EPYC).", "phonopy, phonon density of states from given force constants (26 atoms): 8 s on 4 vCPUs (AMD EPYC).", "phonopy, phonon dispersion from given force constants (26 atoms): 2 s on 4 vCPUs (AMD EPYC).", "Together these used 183 vCPU-hours."]}}